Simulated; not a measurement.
{"property": "capture of carriers at a defect's level", "host": "monoclinic HfO₂", "formula": "HfO2", "space_group": "P2_1/c", "defect": "Ba on a site of Hf next to an interstitial H", "symbol": "Ba_Hf–H_i", "level": "(+1/0)", "series": ["Capture at the levels of Ba_Hf–H_i in monoclinic HfO₂", "Capture at the (+1/0) level of Ba_Hf in monoclinic HfO₂, alone and with a neighbouring defect", "Capture at the (+1/0) level of H_i in monoclinic HfO₂, alone and with a neighbouring defect"], "method": "Every value is calculated by DFT, and not measured, in our plane-wave PAW DFT code. Each is under its method's name: the screened hybrid HSE06; DD-r²SCAN, which is r²SCAN with a share of 1/ε∞ = 0.22 of unscreened exact exchange; the middle-range hybrid HISS; or plain r²SCAN, whose gap is too narrow. The cell has 144 sites, on r²SCAN's lattice, with one mean-value k-point and smooth cutoffs centred on 510 eV (HSE06 and HISS) and 540 eV (DD-r²SCAN and r²SCAN). Each charge's start came from a search of many sites, shapes and spins in r²SCAN and HSE06, on an earlier build, or from further HSE06 relaxations that bettered it. HSE06 relaxed those starts. To find two states that a downhill path joins, one charge's structure is then given the other charge and relaxed. Each method relaxed both states at those spins, and followed each along the line through the minima, with closed shells kept unpolarised. Lower electronic states were searched for at both minima's structures, and not at the other points. The points take a looser SCF tolerance than the default, which moved a test's energy by under 0.2 meV. Where the carrier leaves its orbital on the defect, the difference of the two curves is extended as a straight line. Levels have Kumagai and Oba's correction (Phys. Rev. B 89, 195205), and count from that method's own band edges. The ions beyond the cell are added, as a second vibration that a point charge displaces, to the relaxation energies, Huang–Rhys factors, light, barriers and cross-sections. Cross-sections follow Alkauskas, Yan and Van de Walle (Phys. Rev. B 90, 075202), on each method's anharmonic curves. All take HSE06's electron–phonon coupling with the bands within 26 meV of the edge, uncorrected for the cell's charge, and a point charge's Sommerfeld factor at HSE06's harmonic mean mass. That analysis is by our own code. There is no spin–orbit coupling, dispersion term, vibrational entropy or narrowing of the gap by vibrations.", "lab_check": {"result": "This kind missed most of the marks that were set before it was compared with measurements. Only its levels passed. The figures are HSE06's, mostly for Si, Ge and GaN, and no gate oxide or silicon nitride was checked.", "levels": "Passed in HSE06 and DD-r²SCAN, and missed in the other two. 55 of 57 were found, and missed by 0.13 eV on average (10% of the gap), and by up to 0.67. DD-r²SCAN's missed by 0.13, HISS's by 0.18 and r²SCAN's by 0.28. Differences within a host missed by 0.14 eV, which is 90% of their mean size, though those over 0.2 eV had the right sign in 93% of pairs. The only three in oxides (Ga₂O₃ and ZnO) were all about 0.4 eV too shallow (34 to 71% of their depth). HSE06's gaps of GaN and AlN are 8% too narrow, and the other hybrids' 5 to 16% too wide. Oxides' gaps may be further off.", "relaxation_energies": "Missed. 20 were too large by 0.17 eV on average (53% of the measured mean), as an offset and not a factor, and the other hybrids' were larger still. In GaN about 0.07 eV of that comes from how the measured ones are defined. Changes within a host were good to 28%, and those over 0.1 eV had the right sign in 96% of pairs. Ten phonon energies were 37% too low, largely as they leave out the ions beyond the cell.", "light": "Missed. All 16 energies were too low, by 0.45 eV on average (17%; DD-r²SCAN's missed by 12% and HISS's by 11%) and by up to 1.3 in ZnO, though changes over 0.2 eV within a host all had the right sign. Ten widths in GaN were within 11% on average, but their order was unreliable.", "cross_sections": "Missed badly. 30 of 44 got a value. The 16 that release under three times their relaxation energy were off by a median factor of 10, and by up to 10⁵. The other 14 were off by a median factor of about 6,000, and by up to 10¹⁰ or more, nearly all too low, as were all 7 at attractive centres.", "barriers": "Missed. The cross-sections' own had a value for only 11, which missed by 0.02 eV on average, or as much as their size. Of the 16 classical barriers on the curves, 8 were under 0.1 eV, and the rest were 0.12 to 2.3 eV. So a high barrier or a small cross-section here doesn't show that the real capture is slow."}, "known_error": "A random sample, of 69 levels of 25 defects, was repeated in HSE06 in a cell about twice as large, at one k-point. In gaps over 2 eV the levels moved by 0.3% of the gap on average, the relaxation energies by 1.5% of their mean and the barriers by 5% of theirs. In narrower gaps those were 1.3%, 7% and 27%, the last mostly in a few cases. Cross-sections typically moved under twofold, but at worst by over 10⁵ (in Ge). By the later, fuller set of those repeats, about one in nine distances between the minima, and one in seven Huang–Rhys factors, moved by 10% or more. Searching 26 crossings in all coordinates changed their barriers by about 20% of their mean, and lowered 5 by over 0.1 eV. In a small cell, VASP's HSE06 repeated 172 sums of the two relaxation energies to 0.3% of their mean in the wider gaps, and to 0.5% in the narrower. In one more it ended in another electronic state, and was 55% higher. A barrier that rests on an extended curve is rough. Searching 61 defects again, with three times the random moves, found a lower state at 7 of their 183 stable charges (4%).", "definitions": "Q is the mass-weighted distance along the straight line from the higher charge's minimum (x = 0) to the lower's (x = 1). A charge's relaxation energy is its energy at the other's structure above its own minimum. Its phonon energy is from the cell's curvature along Q about that minimum, and its Huang–Rhys factor counts the phonons in its relaxation. A barrier on the curves is the least classical energy at which the two states meet, with the carrier at its band's edge. Tunnelling or a crossing off the line can make a real activation energy far lower, and a repulsive centre's field adds to it. Marcus's is (released − λ)²/4λ, for the mean relaxation energy λ, where the two are within twofold. A capture is inverted if it releases more than the final charge's relaxation energy. Light's energies are vertical ones, between the level and that band's edge. They're given where they lie in the gap and both charges keep the carrier on the defect, and don't show that it glows. A width is at half height, for a Gaussian. It takes one vibration along the line for all those in the cell, and so is narrower than they would give wherever soft and stiff ones both take part. A cross-section is for direct capture by many phonons alone, into one final structure, and is the coefficient over √(3kT/m), with the density-of-states mass. It leaves out capture through excited or hydrogen-like states, other vibrations, Auger capture and light, so a real one can be far larger. The carrier is taken to be in its band, though many oxides trap holes by themselves. A host's atom between the sites, with an empty site beside it, has sometimes just swung aside by about 1 Å, with its bonds whole. A small v is a vacancy.", "notes_with_values_in_HSE06_unless_they_name_another_method": ["In this host HSE06 traps a hole with no defect, about 0.11 eV from its band's edge. So a defect binds one only by as much as its level is deeper than that.", "Some of these results are doubtful; see the notes after them."], "band_gap_eV": {"HSE06": 5.72, "DD-r²SCAN": 6.58, "HISS": 6.58, "r²SCAN": 4.59}, "level_above_valence_band_eV": {"HSE06": 1.48, "DD-r²SCAN": 1.79, "HISS": 2.08, "r²SCAN": 0.53}, "distance_between_the_minima_u½Å": {"HSE06": 4.87, "DD-r²SCAN": 4.62, "HISS": 4.67, "r²SCAN": 5.03}, "longest_move_of_an_atom_Å": {"HSE06": 0.47, "DD-r²SCAN": 0.44, "HISS": 0.45, "r²SCAN": 0.47}, "part_of_each_relaxation_energy_from_ions_beyond_the_cell_eV": 0.28, "states": [{"charge": 1, "net_spin_μB": 0, "structure_in_HSE06": "One O lies between the sites, with 1 O at 1.44 Å, 3 Hf at 2.08 to 2.81 Å and 1 Ba at 2.67 Å. One Ba lies 0.61 Å from a 7-fold site of Hf, with 9 O at 2.36 to 3.30 Å and 1 H at 2.96 Å. One H lies between the sites, with 1 O at 0.96 Å. A 3-fold site of O is empty, 1.20 Å from the O, 1.50 Å from the Ba and 3.80 Å from the H.", "relaxation_energy_eV": {"HSE06": 2.21, "DD-r²SCAN": 2.35, "HISS": 2.81, "r²SCAN": 1.26}, "phonon_energy_meV": {"HSE06": 45, "DD-r²SCAN": 47, "HISS": 50, "r²SCAN": 39}, "Huang_Rhys_factor": {"HSE06": 47.0, "DD-r²SCAN": 47.0, "HISS": 54.0, "r²SCAN": 28.0}}, {"charge": 0, "net_spin_μB": 1, "structure_in_HSE06": "One Ba lies 0.42 Å from a 7-fold site of Hf, with 8 O at 2.37 to 3.24 Å and 1 H at 2.94 Å. One H lies between the sites, with 1 O at 0.96 Å. Those two atoms are 2.94 Å apart. Of the host's other atoms, these have drawn together: Hf–O from 3.57 to 2.88 Å.", "relaxation_energy_eV": {"HSE06": 4.02, "DD-r²SCAN": 4.15, "HISS": 4.41, "r²SCAN": 3.68}, "phonon_energy_meV": {"HSE06": 29, "DD-r²SCAN": 31, "HISS": 32, "r²SCAN": 26}, "Huang_Rhys_factor": {"HSE06": 130.0, "DD-r²SCAN": 130.0, "HISS": 130.0, "r²SCAN": 130.0}}], "electron_capture": {"reaction": "Ba_Hf–H_i(+1) + e⁻ → Ba_Hf–H_i(0)", "centre": "attractive", "energy_released_eV": {"HSE06": 4.24, "DD-r²SCAN": 4.79, "HISS": 4.5, "r²SCAN": 4.05}, "barrier_rests_on_an_extended_curve_in": "HSE06, DD-r²SCAN, HISS and r²SCAN", "barrier_on_the_curves_eV": {"HSE06": 0.01, "DD-r²SCAN": 0.04, "HISS": 0.0, "r²SCAN": 0.01}, "Marcus's_barrier_eV": {"HSE06": 0.1, "DD-r²SCAN": 0.18, "HISS": 0.05}, "emitted_light_eV": {"HSE06": 0.23, "DD-r²SCAN": 0.64, "HISS": 0.09, "r²SCAN": 0.37}, "no_cross_section": "No usable electron–phonon coupling was obtained."}, "hole_capture": {"reaction": "Ba_Hf–H_i(0) + h⁺ → Ba_Hf–H_i(+1)", "centre": "neutral", "energy_released_eV": {"HSE06": 1.48, "DD-r²SCAN": 1.79, "HISS": 2.08, "r²SCAN": 0.53}, "Marcus's_barrier_eV": {"HSE06": 0.22, "DD-r²SCAN": 0.16, "HISS": 0.16}, "absorbed_light_that_frees_the_carrier_eV": {"HSE06": 5.49, "DD-r²SCAN": 5.94, "HISS": 6.48, "r²SCAN": 4.22}, "direct_multiphonon_cross_section_at_300_K_cm²": {"HSE06": 4.4e-18, "DD-r²SCAN": 8.6e-17, "HISS": 3.5e-17, "r²SCAN": 7e-21}, "its_range_among_the_hybrids_in_decades": 1.3, "in_HSE06": {"coupling_eV_per_u½Å": 0.0056, "coupling_taken_at": "Ba_Hf–H_i(+1)", "Sommerfeld_factor_at_300_K": 1.0, "coefficient_at_300_K_cm³_per_s": 2.9e-11, "cross_section_cm²": {"150 K": 2.5e-19, "450 K": 1.7e-17}, "its_activation_energy_near_300_K_eV": 0.1}}, "agreement_between_methods": {"the_level_lies": {"in the gap's lower half": "HSE06, DD-r²SCAN, HISS and r²SCAN"}, "the_lower_barrier_on_the_curves_is": {"the electron's": "HSE06, DD-r²SCAN, HISS and r²SCAN"}, "the_electron's_capture_is": {"inverted": "HSE06, DD-r²SCAN, HISS and r²SCAN"}, "the_hole's_capture_is": {"not inverted": "HSE06, DD-r²SCAN, HISS and r²SCAN"}, "range_of_λ_among_the_hybrids_as_percent_of_its_mean": 15}, "atoms_in_HSE06": {"orbital_that_takes_the_carrier": "By Löwdin's projections at x = 0.5 and one k-point, which can make like atoms differ, it has 44% on O3 (mostly p) and 40% on O1 (mostly p), and 1% on the half of the atoms that is furthest from the defect.", "bonds_and_near_distances_that_change_most_Å_from_+1_to_0": ["O3–O1 1.443 → 2.041", "O1–Ba1 2.675 → 2.419", "O10–Ba1 2.990 → 3.238", "O12–Ba1 2.850 → 2.691", "O11–Ba1 3.297 → 3.440", "Hf4–O3 2.258 → 2.121"], "columns": "atom | place at x = 0, in Å from the defect's middle | move to x = 1, in Å | moments at x = 0 and 1, in μB | Bader charges likewise", "nearest_atoms": ["O1 | -1.40 -1.30 -0.48 | 0.33 0.24 0.23 | 0.00 0.42 | -0.77 -1.10", "Ba1 | 0.97 -0.32 0.31 | 0.18 0.08 -0.02 | 0.00 0.04 | 1.59 1.58", "H1 | 0.73 2.63 0.26 | -0.03 0.04 0.03 | 0.00 0.00 | 0.60 0.60", "O2 | 0.30 1.95 0.79 | -0.01 0.02 0.01 | 0.00 0.00 | -1.33 -1.33", "O3 | -2.69 -1.32 -1.13 | -0.16 -0.05 -0.06 | 0.00 0.48 | -0.73 -1.07", "O4 | -0.33 4.20 -0.09 | -0.01 0.01 0.01 | 0.00 0.00 | -1.37 -1.37", "Hf1 | -1.51 -2.85 0.90 | 0.00 0.13 -0.12 | 0.00 0.00 | 2.73 2.75", "Hf2 | -1.03 -0.25 -2.29 | -0.06 -0.07 0.11 | 0.00 0.00 | 2.72 2.74", "O5 | 2.06 3.79 1.60 | 0.00 0.00 0.00 | 0.00 0.00 | -1.41 -1.41", "O6 | 2.28 -1.61 1.80 | 0.02 -0.03 0.03 | 0.00 0.00 | -1.38 -1.38", "O7 | 2.44 3.70 -1.00 | -0.01 -0.01 0.00 | 0.00 0.00 | -1.41 -1.42", "Hf3 | -1.63 2.75 0.61 | -0.02 -0.01 0.00 | 0.00 0.00 | 2.75 2.75", "O8 | 2.64 -1.64 -1.05 | 0.05 -0.03 -0.03 | 0.00 0.00 | -1.39 -1.39", "O9 | 0.61 0.74 -1.98 | -0.04 0.00 0.01 | 0.00 0.00 | -1.33 -1.34", "O10 | -0.60 -1.77 2.40 | -0.05 -0.06 0.06 | 0.00 0.00 | -1.38 -1.38", "O11 | 0.35 -3.51 0.86 | -0.03 -0.01 0.01 | 0.00 0.00 | -1.37 -1.37", "O12 | 3.04 1.23 -0.89 | 0.02 0.00 -0.01 | 0.00 0.00 | -1.39 -1.40", "Hf4 | -3.29 -3.03 -2.48 | -0.01 0.03 0.01 | 0.00 0.01 | 2.76 2.76"]}, "curves_in_HSE06": {"columns": "x | Q in u½Å | the cell's energy in eV above its own minimum, of Ba_Hf–H_i(+1) | of Ba_Hf–H_i(0). Brackets mark a point that the curve leaves out, as one charge's electrons are changing their state there or before it, and a dash one that wasn't obtained.", "points": ["-0.54 | -2.62 | 2.649 | –", "-0.42 | -2.05 | 1.441 | –", "-0.30 | -1.44 | 0.630 | –", "-0.19 | -0.92 | 0.235 | (4.416)", "0.00 | 0.00 | 0.000 | 3.733", "0.25 | 1.22 | 0.275 | 1.973", "0.50 | 2.44 | 0.869 | 0.773", "0.75 | 3.65 | 1.488 | 0.170", "1.00 | 4.87 | 1.930 | 0.000", "1.22 | 5.95 | (2.187) | 0.107", "1.53 | 7.47 | (2.518) | 0.548", "1.89 | 9.23 | (3.109) | 1.331", "2.33 | 11.36 | – | 2.753"]}, "host_crystal": {"primitive_cell_Å": ["5.1136 0.0000 -0.0068", "0.0000 5.1816 0.0000", "-0.8647 0.0000 5.2237"], "supercell_matrix": [[-1, 2, -1], [1, 2, 1], [2, -1, -1]], "nearest_image_Å": 12.4, "means_over_directions_in_r²SCAN": {"optical_permittivity": 4.55, "static_permittivity": 17.6, "mean_longitudinal_optical_phonon_meV": 83}, "masses_of_one_band_and_valley_in_HSE06": {"electron": {"density_of_states": 1.6, "harmonic_mean": 1.3}, "hole": {"density_of_states": 3.1, "harmonic_mean": 2.7}}}, "notes_on_the_results": {"notes_with_values_in_HSE06_unless_they_name_another_method": ["At the other charge's structure Ba_Hf–H_i(+1) has a lower electronic state than the one whose values are given: by 0.49 eV in HSE06 (net spin 0 μB), 0.60 eV in DD-r²SCAN (net spin 0 μB), 0.60 eV in HISS (net spin 0 μB) and 0.35 eV in r²SCAN (net spin 2 μB).", "Ba_Hf–H_i(0) is never the lowest charge (a negative U), by at least 0.07 eV: +1 and -1 are equal at 1.41 eV from the valence band's edge.", "In HISS the carrier changes its orbital on the defect between the minima. The curves keep to one orbital, so barriers beyond that change are less sure.", "In r²SCAN the relaxation energy of Ba_Hf–H_i(+1) is from a calculated point that the curves leave out, where the carrier has partly spread. The extended curve passes above it, at 1.49 eV, since the spreading lowers that point and the extension can overshoot."]}, "run_times": ["HSE06 relaxation and search for lower electronic states in our DFT code (145 atoms): 440 s on 32 vCPUs (AMD EPYC).", "HSE06 relaxation and search for lower electronic states in our DFT code, 2 runs (145 atoms): 33 to 43 s each on one H100.", "HSE06 in our DFT code: both charges' relaxations, the points of both curves, and the searches for lower electronic states (145 atoms): 233 s on one H100.", "HSE06 relaxation of the perfect supercell, and band edges in the primitive cell, in our DFT code (144 atoms): 19 s on one H200.", "HSE06 electron–phonon couplings with the band edges in our DFT code (145 atoms): 75 s on one H100.", "DD-r²SCAN in our DFT code: both charges' relaxations, the points of both curves, and the searches for lower electronic states (145 atoms): 355 s on one H100.", "DD-r²SCAN relaxation of the perfect supercell, and band edges in the primitive cell, in our DFT code (144 atoms): 17 s on one H200.", "HISS in our DFT code: both charges' relaxations, the points of both curves, and the searches for lower electronic states (145 atoms): 325 s on one H100.", "HISS relaxation of the perfect supercell, and band edges in the primitive cell, in our DFT code (144 atoms): 49 s on one H200.", "r²SCAN in our DFT code: both charges' relaxations, the points of both curves, and the searches for lower electronic states (145 atoms): 1,479 s on 32 vCPUs (AMD EPYC 9755).", "r²SCAN relaxation of the perfect supercell, and band edges in the primitive cell, in our DFT code (144 atoms): 20 s on 32 vCPUs (AMD EPYC)."]}